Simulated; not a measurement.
{"formula": "Cr4Mn2Al3C3", "space_group": "C2/c", "property": "magnetic ground state among collinear orders", "method": {"name": "r²SCAN", "program": "dft", "known_error": "On metals of V to Ni other than oxides and halides in our tests, it told rightly whether a magnet has a net moment or is an antiferromagnet in 82 of 96, made strong magnets' net moments 14% too large on average, and gave moments to 13 of 22 that have no magnetic order. Its competing phases and elements may have used any of our builds. Put on one zero, their energies agreed within 0.13 meV per atom in nine of ten, but about one magnetic run in fifty ended in another state."}, "notes": ["The moments are spins alone, and a site's is that within a sphere whose radius is about 0.4 of its atom's shortest bond.", "A label such as Cr1 counts that element's sites, in the structure's order.", "r²SCAN puts the magnetic metals Cr, Fe and Co too low in energy beside many of their compounds, so one that has been made can seem unstable, most of all where that element is among its competing phases.", "Plain r²SCAN's moments in the antiferromagnetic metals that we tested were about right where the measured ones are large, but 1 to 2 μB too high where those are about 2 μB or less. Plain r²SCAN also gives moments, small or large, to many metals that have no magnetic order."], "caution": "Some of these results are doubtful; see the notes after them.", "structure": {"cell": {"a": 8.586, "b": 4.982, "c": 13.114, "beta": 102.69}, "sites": [["Cr", "8f", 0.1111, 0.0866, 0.0842], ["Cr", "8f", 0.2238, 0.0822, 0.4159], ["Mn", "8f", 0.0518, 0.4174, 0.9079], ["Al", "4e", 0, 0.9248, 0.25], ["Al", "8f", 0.1708, 0.4129, 0.2501], ["C", "4c", 0.25, 0.25, 0], ["C", "8f", 0.083, 0.2508, 0.5]], "relaxed_in": "r²SCAN", "starting_structure": "a calculated one from the Open Quantum Materials Database"}, "values": {"magnetic_order": "antiferromagnetic", "kind_of_order_is_decided_in_this_method": true, "net_moment_μB_per_formula_unit": 0.0, "site_moments_μB": {"Cr1": [1.44, -1.44], "Cr2": [1.44, -1.44], "Mn": [2.53, -2.53]}, "list_of_orders": [{"order": "the ground state's order (spins opposed in all of the Cr1–Cr1 pairs at 2.70 Å, all of the Cr1–Cr2 pairs at 2.70 Å and none of the Cr2–Mn pairs at 2.76 Å)", "energy_meV_per_magnetic_atom": -60}, {"order": "Cr opposed to Mn (spins opposed in none of the Cr1–Cr1 pairs at 2.70 Å, none of the Cr1–Cr2 pairs at 2.70 Å and all of the Cr2–Mn pairs at 2.76 Å) (1.1 μB on Cr)", "energy_meV_per_magnetic_atom": -55}, {"order": "spins opposed in none of the Cr1–Cr1 pairs at 2.70 Å, all of the Cr1–Cr2 pairs at 2.70 Å and half of the Cr2–Mn pairs at 2.76 Å (0.4 to 1.4 μB on Cr)", "energy_meV_per_magnetic_atom": -24}, {"order": "parallel spins", "energy_meV_per_magnetic_atom": 0}]}, "ground_state": {"method": "r²SCAN", "program": "dft", "energy_above_hull_meV_per_atom": 8}, "notes_on_the_results": {"notes": ["By their coarse meshes of k-points, the list's energies can be several meV off.", "Spins are opposed in all of the Cr1–Cr1 pairs at 2.72 Å and in all of the Cr2–Cr2 pairs at 2.73 Å.", "This is the lowest state found from 74 collinear starts. The list's distances and energies, per Cr or Mn atom, are from rougher runs with fewer k-points, on the structure relaxed from parallel spins. With the two compared states relaxed and with the full k-points, this state lies 67 meV per Cr or Mn atom below parallel spins. The list leaves out further states, from −24 up."]}}